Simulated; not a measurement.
{"material": "amorphous Zr₀.₇La₀.₃O₁.₈₅ on 4H-SiC", "family": "amorphous insulators on GaN and silicon carbide", "design": {"channel": "4H-SiC", "host": "Zr", "guest": "La", "share": 0.3, "nitrogen": 0}, "what": "one periodic stack of amorphous Zr₀.₇La₀.₃O₁.₈₅ and 4H-SiC(0001), with two interfaces", "formula": "La10Zr23C120H24O73Si120", "method": "Quenched from the melt with the learned potential PET-MAD, and partly relaxed in r²SCAN with the channel's inner planes held. The barriers use this stack's line-up, HSE06 edges for the channel, and dielectric-dependent PBE0 edges for the vibrating glass. The channel is two mirrored halves, whose backs are capped with hydrogen and face each other across a gap.", "check_against_measurements": {"summary": "Barriers for holes were compared with 18 photoemission values from three groups, mostly of simple oxides on GaN. A change of insulator within one group's values was 0.63 eV off, against 1.03 eV for predicting no change, but among the metal oxides alone it was hardly better than predicting no change. Barriers for electrons failed the same check (1.6 eV off, no better than no change), and oxynitrides, the interface's own dipole and the other properties are unchecked.", "properties": {"barrier for holes": {"bar": "missed, with an error in a change of 0.63 eV, where 0.5 was allowed and predicting no change gives 1.03", "least_change_taken_as_resolved": "0.65 eV"}}, "failed": {"barrier for electrons": "an error in a change of 1.63 eV, against a bar of 0.50 and 1.60 for predicting no change"}}, "known_limit": "Against 12 measured cases on GaN and SiC, ten of this method's conduction edges were within about 0.8 eV, as often high as low. MgO's was about 3 eV too low, and that of an oxide of Al and Ti 1.5 eV too high. So a change in the barrier for electrons between insulators was no better than predicting none.", "caveats": ["By our own rule, a cell is partly crystallised if its cations' strongest Bragg peak is over half a perfect crystal's. Glassy ones have 0.15 to 0.4 of it, and some lie between.", "The hybrid's gaps of these glasses can miss those of real films by about 2 eV either way. Silica's is 9.9 eV against a measured 8.9 (Afanas'ev and Stesmans, 2000), and MgO's barriers on GaN are 2.3 eV for holes and 0.1 for electrons, against a measured 1.2 and 2.8 (Supardan and colleagues, 2019)."], "quench_ps": 13.8, "partly_crystallised": false, "strongest_bragg_peak_of_the_cations": 0.376, "barriers_ev": {"electrons": 0.297, "holes": 2.296}, "r2scan_gap_at_one_k_point_ev": 2.373, "largest_force_left_ev_angstrom": 0.173, "structure_from_learned_potential": {"lattice_angstrom": [[9.228, 5.328, 0.0], [-9.228, 5.328, 0.0], [0.0, 0.0, 44.639]], "sites_fractional": [["Si", 0.9987, 0.5009, 0.613], ["Si", 0.171, 0.8354, 0.6152], ["Si", 0.0024, 0.0013, 0.6144], ["Si", 0.1621, 0.3345, 0.6139], ["Si", 0.3335, 0.6671, 0.6133], ["Si", 0.3359, 0.1639, 0.6143], ["Si", 0.4991, 0.4997, 0.6135], ["Si", 0.6681, 0.8367, 0.6139], ["Si", 0.5006, 0.0006, 0.6137], ["Si", 0.667, 0.3336, 0.6124], ["Si", 0.8356, 0.6707, 0.6129], ["Si", 0.8334, 0.169, 0.6135], ["C", 0.1671, 0.6679, 0.6002], ["C", 0.335, 0.9997, 0.5995], ["C", 0.169, 0.1688, 0.601], ["C", 0.3321, 0.499, 0.6], ["C", 0.5013, 0.8346, 0.5998], ["C", 0.4991, 0.3334, 0.5998], ["C", 0.6663, 0.6684, 0.6], ["C", 0.8351, 0.0019, 0.6003], ["C", 0.6666, 0.1665, 0.5995], ["C", 0.8331, 0.5026, 0.5993], ["C", 0.0037, 0.8354, 0.6002], ["C", 0.9983, 0.3338, 0.599], ["Si", 0.1667, 0.6672, 0.5577], ["Si", 0.3335, 0.9998, 0.5575], ["Si", 0.1671, 0.167, 0.558], ["Si", 0.3329, 0.4995, 0.5575], ["Si", 0.5003, 0.8337, 0.5575], ["Si", 0.4994, 0.3332, 0.5574], ["Si", 0.6664, 0.667, 0.5575], ["Si", 0.8336, 0.0003, 0.5577], ["Si", 0.6665, 0.1664, 0.5573], ["Si", 0.8333, 0.5006, 0.5572], ["Si", 0.001, 0.8338, 0.5577], ["Si", 0.9996, 0.3332, 0.5572], ["C", 0.1667, 0.5, 0.5435], ["C", 0.3333, 0.8333, 0.5435], ["C", 0.1667, 1.0, 0.5435], ["C", 0.3333, 0.3333, 0.5435], ["C", 0.5, 0.6667, 0.5435], ["C", 0.5, 0.1667, 0.5435], ["C", 0.6667, 0.5, 0.5435], ["C", 0.8333, 0.8333, 0.5435], ["C", 0.6667, 1.0, 0.5435], ["C", 0.8333, 0.3333, 0.5435], ["C", 0.0, 0.6667, 0.5435], ["C", 0.0, 0.1667, 0.5435], ["Si", 0.1667, 0.5, 0.5011], ["Si", 0.3333, 0.8333, 0.5011], ["Si", 0.1667, 1.0, 0.5011], ["Si", 0.3333, 0.3333, 0.5011], ["Si", 0.5, 0.6667, 0.5011], ["Si", 0.5, 0.1667, 0.5011], ["Si", 0.6667, 0.5, 0.5011], ["Si", 0.8333, 0.8333, 0.5011], ["Si", 0.6667, 1.0, 0.5011], ["Si", 0.8333, 0.3333, 0.5011], ["Si", 0.0, 0.6667, 0.5011], ["Si", 0.0, 0.1667, 0.5011], ["C", 0.1667, 0.6667, 0.487], ["C", 0.3333, 0.0, 0.487], ["C", 0.1667, 0.1667, 0.487], ["C", 0.3333, 0.5, 0.487], ["C", 0.5, 0.8333, 0.487], ["C", 0.5, 0.3333, 0.487], ["C", 0.6667, 0.6667, 0.487], ["C", 0.8333, 0.0, 0.487], ["C", 0.6667, 0.1667, 0.487], ["C", 0.8333, 0.5, 0.487], ["C", 0.0, 0.8333, 0.487], ["C", 0.0, 0.3333, 0.487], ["Si", 0.1667, 0.6667, 0.4447], ["Si", 0.3333, 0.0, 0.4447], ["Si", 0.1667, 0.1667, 0.4447], ["Si", 0.3333, 0.5, 0.4447], ["Si", 0.5, 0.8333, 0.4447], ["Si", 0.5, 0.3333, 0.4447], ["Si", 0.6667, 0.6667, 0.4447], ["Si", 0.8333, 0.0, 0.4447], ["Si", 0.6667, 0.1667, 0.4447], ["Si", 0.8333, 0.5, 0.4447], ["Si", 0.0, 0.8333, 0.4447], ["Si", 0.0, 0.3333, 0.4447], ["C", 1.0, 0.5, 0.4307], ["C", 0.1667, 0.8333, 0.4307], ["C", 0.0, 0.0, 0.4307], ["C", 0.1667, 0.3333, 0.4307], ["C", 0.3333, 0.6667, 0.4307], ["C", 0.3333, 0.1667, 0.4307], ["C", 0.5, 0.5, 0.4307], ["C", 0.6667, 0.8333, 0.4307], ["C", 0.5, 1.0, 0.4307], ["C", 0.6667, 0.3333, 0.4307], ["C", 0.8333, 0.6667, 0.4307], ["C", 0.8333, 0.1667, 0.4307], ["Si", 1.0, 0.5, 0.3883], ["Si", 0.1667, 0.8333, 0.3883], ["Si", 0.0, 0.0, 0.3883], ["Si", 0.1667, 0.3333, 0.3883], ["Si", 0.3333, 0.6667, 0.3883], ["Si", 0.3333, 0.1667, 0.3883], ["Si", 0.5, 0.5, 0.3883], ["Si", 0.6667, 0.8333, 0.3883], ["Si", 0.5, 1.0, 0.3883], ["Si", 0.6667, 0.3333, 0.3883], ["Si", 0.8333, 0.6667, 0.3883], ["Si", 0.8333, 0.1667, 0.3883], ["C", 0.1667, 0.6667, 0.3742], ["C", 0.3333, 0.0, 0.3742], ["C", 0.1667, 0.1667, 0.3742], ["C", 0.3333, 0.5, 0.3742], ["C", 0.5, 0.8333, 0.3742], ["C", 0.5, 0.3333, 0.3742], ["C", 0.6667, 0.6667, 0.3742], ["C", 0.8333, 0.0, 0.3742], ["C", 0.6667, 0.1667, 0.3742], ["C", 0.8333, 0.5, 0.3742], ["C", 0.0, 0.8333, 0.3742], ["C", 0.0, 0.3333, 0.3742], ["H", 0.1667, 0.6667, 0.3502], ["H", 0.3333, 0.0, 0.3502], ["H", 0.1667, 0.1667, 0.3502], ["H", 0.3333, 0.5, 0.3502], ["H", 0.5, 0.8333, 0.3502], ["H", 0.5, 0.3333, 0.3502], ["H", 0.6667, 0.6667, 0.3502], ["H", 0.8333, 0.0, 0.3502], ["H", 0.6667, 0.1667, 0.3502], ["H", 0.8333, 0.5, 0.3502], ["H", 0.0, 0.8333, 0.3502], ["H", 0.0, 0.3333, 0.3502], ["Si", 0.0003, 0.5063, 0.0006], ["Si", 0.1656, 0.8389, 0.9987], ["Si", 0.9985, 0.0066, 0.0004], ["Si", 0.1711, 0.3412, 0.9996], ["Si", 0.3363, 0.6752, 0.9991], ["Si", 0.3319, 0.1644, 0.0006], ["Si", 0.4998, 0.4979, 0.9996], ["Si", 0.6644, 0.8323, 0.9982], ["Si", 0.507, 0.0039, 0.9985], ["Si", 0.666, 0.3371, 0.0005], ["Si", 0.8358, 0.6741, 0.0002], ["Si", 0.8404, 0.1784, 0.9995], ["C", 0.1671, 0.6725, 0.0131], ["C", 0.3356, 0.9996, 0.0133], ["C", 0.1673, 0.1714, 0.0135], ["C", 0.3368, 0.5062, 0.0133], ["C", 0.5029, 0.8372, 0.0139], ["C", 0.4986, 0.3327, 0.0145], ["C", 0.6665, 0.6674, 0.0132], ["C", 0.8307, 0.0041, 0.0129], ["C", 0.6706, 0.1725, 0.0133], ["C", 0.8333, 0.505, 0.0139], ["C", 0.0012, 0.8396, 0.014], ["C", 0.0048, 0.3412, 0.0143], ["Si", 0.167, 0.668, 0.056], ["Si", 0.3337, 0.9993, 0.056], ["Si", 0.1667, 0.1676, 0.0562], ["Si", 0.3341, 0.5013, 0.056], ["Si", 0.5007, 0.834, 0.056], ["Si", 0.4997, 0.3331, 0.0566], ["Si", 0.6664, 0.6669, 0.0561], ["Si", 0.8322, 0.0005, 0.0559], ["Si", 0.6672, 0.1672, 0.0561], ["Si", 0.8332, 0.5008, 0.0565], ["Si", 0.0004, 0.8344, 0.0564], ["Si", 0.0009, 0.3346, 0.0565], ["C", 0.1667, 0.5, 0.0704], ["C", 0.3333, 0.8333, 0.0704], ["C", 0.1667, 1.0, 0.0704], ["C", 0.3333, 0.3333, 0.0704], ["C", 0.5, 0.6667, 0.0704], ["C", 0.5, 0.1667, 0.0704], ["C", 0.6667, 0.5, 0.0704], ["C", 0.8333, 0.8333, 0.0704], ["C", 0.6667, 1.0, 0.0704], ["C", 0.8333, 0.3333, 0.0704], ["C", 0.0, 0.6667, 0.0704], ["C", 0.0, 0.1667, 0.0704], ["Si", 0.1667, 0.5, 0.1128], ["Si", 0.3333, 0.8333, 0.1128], ["Si", 0.1667, 1.0, 0.1128], ["Si", 0.3333, 0.3333, 0.1128], ["Si", 0.5, 0.6667, 0.1128], ["Si", 0.5, 0.1667, 0.1128], ["Si", 0.6667, 0.5, 0.1128], ["Si", 0.8333, 0.8333, 0.1128], ["Si", 0.6667, 1.0, 0.1128], ["Si", 0.8333, 0.3333, 0.1128], ["Si", 0.0, 0.6667, 0.1128], ["Si", 0.0, 0.1667, 0.1128], ["C", 0.1667, 0.6667, 0.1269], ["C", 0.3333, 0.0, 0.1269], ["C", 0.1667, 0.1667, 0.1269], ["C", 0.3333, 0.5, 0.1269], ["C", 0.5, 0.8333, 0.1269], ["C", 0.5, 0.3333, 0.1269], ["C", 0.6667, 0.6667, 0.1269], ["C", 0.8333, 0.0, 0.1269], ["C", 0.6667, 0.1667, 0.1269], ["C", 0.8333, 0.5, 0.1269], ["C", 0.0, 0.8333, 0.1269], ["C", 0.0, 0.3333, 0.1269], ["Si", 0.1667, 0.6667, 0.1692], ["Si", 0.3333, 0.0, 0.1692], ["Si", 0.1667, 0.1667, 0.1692], ["Si", 0.3333, 0.5, 0.1692], ["Si", 0.5, 0.8333, 0.1692], ["Si", 0.5, 0.3333, 0.1692], ["Si", 0.6667, 0.6667, 0.1692], ["Si", 0.8333, 0.0, 0.1692], ["Si", 0.6667, 0.1667, 0.1692], ["Si", 0.8333, 0.5, 0.1692], ["Si", 0.0, 0.8333, 0.1692], ["Si", 0.0, 0.3333, 0.1692], ["C", 1.0, 0.5, 0.1832], ["C", 0.1667, 0.8333, 0.1832], ["C", 0.0, 0.0, 0.1832], ["C", 0.1667, 0.3333, 0.1832], ["C", 0.3333, 0.6667, 0.1832], ["C", 0.3333, 0.1667, 0.1832], ["C", 0.5, 0.5, 0.1832], ["C", 0.6667, 0.8333, 0.1832], ["C", 0.5, 1.0, 0.1832], ["C", 0.6667, 0.3333, 0.1832], ["C", 0.8333, 0.6667, 0.1832], ["C", 0.8333, 0.1667, 0.1832], ["Si", 1.0, 0.5, 0.2256], ["Si", 0.1667, 0.8333, 0.2256], ["Si", 0.0, 0.0, 0.2256], ["Si", 0.1667, 0.3333, 0.2256], ["Si", 0.3333, 0.6667, 0.2256], ["Si", 0.3333, 0.1667, 0.2256], ["Si", 0.5, 0.5, 0.2256], ["Si", 0.6667, 0.8333, 0.2256], ["Si", 0.5, 1.0, 0.2256], ["Si", 0.6667, 0.3333, 0.2256], ["Si", 0.8333, 0.6667, 0.2256], ["Si", 0.8333, 0.1667, 0.2256], ["C", 0.1667, 0.6667, 0.2397], ["C", 0.3333, 0.0, 0.2397], ["C", 0.1667, 0.1667, 0.2397], ["C", 0.3333, 0.5, 0.2397], ["C", 0.5, 0.8333, 0.2397], ["C", 0.5, 0.3333, 0.2397], ["C", 0.6667, 0.6667, 0.2397], ["C", 0.8333, 0.0, 0.2397], ["C", 0.6667, 0.1667, 0.2397], ["C", 0.8333, 0.5, 0.2397], ["C", 0.0, 0.8333, 0.2397], ["C", 0.0, 0.3333, 0.2397], ["H", 0.1667, 0.6667, 0.2637], ["H", 0.3333, 0.0, 0.2637], ["H", 0.1667, 0.1667, 0.2637], ["H", 0.3333, 0.5, 0.2637], ["H", 0.5, 0.8333, 0.2637], ["H", 0.5, 0.3333, 0.2637], ["H", 0.6667, 0.6667, 0.2637], ["H", 0.8333, 0.0, 0.2637], ["H", 0.6667, 0.1667, 0.2637], ["H", 0.8333, 0.5, 0.2637], ["H", 0.0, 0.8333, 0.2637], ["H", 0.0, 0.3333, 0.2637], ["O", 0.7613, 0.9446, 0.7647], ["O", 0.9405, 0.986, 0.9041], ["O", 0.4239, 0.6573, 0.7603], ["Zr", 0.3288, 0.9836, 0.6836], ["O", 0.0636, 0.2917, 0.8928], ["O", 0.8306, 0.6776, 0.6501], ["O", 0.0913, 0.2791, 0.7142], ["O", 0.1533, 0.8466, 0.9612], ["O", 0.6653, 0.3379, 0.6488], ["O", 0.7184, 0.0889, 0.8774], ["O", 0.7105, 0.1592, 0.7607], ["Zr", 0.0156, 0.6465, 0.7297], ["O", 0.1011, 0.53, 0.7077], ["O", 0.2452, 0.8497, 0.7211], ["Zr", 0.5605, 0.9071, 0.8623], ["O", 0.575, 0.0716, 0.8235], ["La", 0.4339, 0.6109, 0.8138], ["Zr", 0.0249, 0.7595, 0.8657], ["O", 0.3417, 0.1517, 0.651], ["O", 0.0098, 0.3128, 0.77], ["O", 0.636, 0.8284, 0.8304], ["O", 0.5348, 0.1, 0.7073], ["La", 0.6653, 0.2818, 0.8739], ["O", 0.1777, 0.1917, 0.8422], ["Zr", 0.8687, 0.8535, 0.6824], ["Zr", 0.6855, 0.4928, 0.6761], ["O", 0.1665, 0.6279, 0.7589], ["O", 0.8703, 0.6572, 0.8335], ["O", 0.1612, 0.4466, 0.8234], ["Zr", 0.0393, 0.3832, 0.9348], ["O", 0.3413, 0.6904, 0.9629], ["O", 0.379, 0.9219, 0.8651], ["Zr", 0.6953, 0.468, 0.8078], ["O", 0.8651, 0.2055, 0.9627], ["O", 0.3297, 0.1531, 0.9642], ["Zr", 0.1732, 0.4924, 0.87], ["O", 0.3325, 0.0202, 0.7765], ["O", 0.3668, 0.5174, 0.709], ["Zr", 0.8964, 0.1254, 0.7423], ["O", 0.8667, 0.4941, 0.76], ["La", 0.4408, 0.6115, 0.9282], ["O", 0.5574, 0.3677, 0.8376], ["Zr", 0.7689, 0.1762, 0.804], ["O", 0.9213, 0.6899, 0.9063], ["Zr", 0.8153, 0.509, 0.9348], ["O", 0.3157, 0.2929, 0.9064], ["Zr", 0.1262, 0.2544, 0.8025], ["O", 0.5245, 0.8489, 0.7033], ["O", 0.1906, 0.849, 0.6516], ["Zr", 0.1647, 0.9747, 0.7495], ["O", 0.6417, 0.4472, 0.909], ["O", 0.8293, 0.1741, 0.6506], ["La", 0.3509, 0.9066, 0.925], ["O", 0.4948, 0.4789, 0.9628], ["O", 0.5483, 0.3706, 0.7093], ["Zr", 0.4653, 0.2916, 0.9339], ["O", 0.6694, 0.8426, 0.6514], ["O", 0.3454, 0.6659, 0.6495], ["O", 0.2439, 0.0831, 0.7092], ["O", 0.8312, 0.4928, 0.7041], ["Zr", 0.669, 0.0471, 0.6835], ["La", 0.7527, 0.0164, 0.9287], ["Zr", 0.9969, 0.3604, 0.6803], ["O", 0.5236, 0.0073, 0.9622], ["O", 0.8282, 0.9998, 0.7025], ["O", 0.9886, 0.0053, 0.9636], ["O", 0.9907, 0.4908, 0.649], ["O", 0.5911, 0.3566, 0.7692], ["O", 0.0305, 0.782, 0.7682], ["La", 0.5578, 0.5484, 0.7453], ["O", 0.8214, 0.3692, 0.8206], ["La", 0.0529, 0.5975, 0.8029], ["O", 0.0609, 0.0808, 0.7674], ["La", 0.4459, 0.8809, 0.7529], ["O", 0.5043, 0.0025, 0.6509], ["O", 0.9996, 0.9944, 0.6509], ["Zr", 0.2063, 0.4749, 0.7434], ["O", 0.5018, 0.5011, 0.651], ["O", 0.1941, 0.5618, 0.9135], ["O", 0.9105, 0.1184, 0.8163], ["O", 0.872, 0.3877, 0.9098], ["La", 0.2871, 0.2867, 0.6855], ["Zr", 0.0022, 0.8719, 0.9341], ["O", 0.3821, 0.604, 0.8663], ["O", 0.1337, 0.901, 0.8322], ["Zr", 0.3414, 0.9635, 0.8219], ["Zr", 0.694, 0.3188, 0.735], ["O", 0.0954, 0.6253, 0.8585], ["O", 0.1441, 0.3355, 0.6508], ["O", 0.8488, 0.6854, 0.9627], ["O", 0.1719, 0.3559, 0.9627], ["O", 0.988, 0.5071, 0.9632], ["O", 0.3333, 0.7876, 0.8074], ["O", 0.5316, 0.8401, 0.9059], ["O", 0.9811, 0.814, 0.7118], ["Zr", 0.1397, 0.1469, 0.8855], ["Zr", 0.4881, 0.6784, 0.6792], ["O", 0.6545, 0.6264, 0.7928], ["O", 0.6585, 0.8184, 0.9615], ["O", 0.8195, 0.2344, 0.7085], ["O", 0.1556, 0.9494, 0.8985], ["O", 0.671, 0.6701, 0.6973], ["La", 0.8505, 0.8691, 0.8033], ["O", 0.663, 0.3488, 0.9634], ["O", 0.4932, 0.1498, 0.91], ["O", 0.2956, 0.385, 0.7745]]}, "structure_after_r2scan": {"lattice_angstrom": [[9.228, 5.328, 0.0], [-9.228, 5.328, 0.0], [0.0, 0.0, 44.639]], "sites_fractional": [["Si", 0.9969, 0.4972, 0.6137], ["Si", 0.1682, 0.8311, 0.6151], ["Si", 0.9998, 0.9977, 0.6152], ["Si", 0.161, 0.3313, 0.614], ["Si", 0.3315, 0.6637, 0.6135], ["Si", 0.3342, 0.1596, 0.6145], ["Si", 0.4969, 0.4957, 0.6136], ["Si", 0.6659, 0.8332, 0.6145], ["Si", 0.4987, 0.9971, 0.614], ["Si", 0.6655, 0.3303, 0.6126], ["Si", 0.8333, 0.6668, 0.6135], ["Si", 0.831, 0.1647, 0.6139], ["C", 0.165, 0.6641, 0.6004], ["C", 0.3331, 0.9959, 0.5996], ["C", 0.167, 0.1652, 0.6015], ["C", 0.3306, 0.4962, 0.6001], ["C", 0.4995, 0.8316, 0.6001], ["C", 0.4976, 0.3299, 0.5999], ["C", 0.6646, 0.6654, 0.6004], ["C", 0.8332, 0.9986, 0.6007], ["C", 0.665, 0.1634, 0.5998], ["C", 0.832, 0.4997, 0.5996], ["C", 0.0012, 0.8324, 0.6006], ["C", 0.9965, 0.3305, 0.5994], ["Si", 0.1663, 0.6664, 0.5578], ["Si", 0.3333, 0.9991, 0.5575], ["Si", 0.1667, 0.1663, 0.5582], ["Si", 0.3327, 0.499, 0.5576], ["Si", 0.5, 0.8332, 0.5577], ["Si", 0.4991, 0.3326, 0.5575], ["Si", 0.6661, 0.6666, 0.5577], ["Si", 0.8333, 0.9997, 0.5579], ["Si", 0.6663, 0.1658, 0.5575], ["Si", 0.8333, 0.5003, 0.5574], ["Si", 0.0005, 0.8332, 0.5579], ["Si", 0.9992, 0.3326, 0.5574], ["C", 0.1667, 0.5, 0.5435], ["C", 0.3333, 0.8333, 0.5435], ["C", 0.1667, 1.0, 0.5435], ["C", 0.3333, 0.3333, 0.5435], ["C", 0.5, 0.6667, 0.5435], ["C", 0.5, 0.1667, 0.5435], ["C", 0.6667, 0.5, 0.5435], ["C", 0.8333, 0.8333, 0.5435], ["C", 0.6667, 1.0, 0.5435], ["C", 0.8333, 0.3333, 0.5435], ["C", 0.0, 0.6667, 0.5435], ["C", 0.0, 0.1667, 0.5435], ["Si", 0.1667, 0.5, 0.5011], ["Si", 0.3333, 0.8333, 0.5011], ["Si", 0.1667, 1.0, 0.5011], ["Si", 0.3333, 0.3333, 0.5011], ["Si", 0.5, 0.6667, 0.5011], ["Si", 0.5, 0.1667, 0.5011], ["Si", 0.6667, 0.5, 0.5011], ["Si", 0.8333, 0.8333, 0.5011], ["Si", 0.6667, 1.0, 0.5011], ["Si", 0.8333, 0.3333, 0.5011], ["Si", 0.0, 0.6667, 0.5011], ["Si", 0.0, 0.1667, 0.5011], ["C", 0.1667, 0.6667, 0.487], ["C", 0.3333, 0.0, 0.487], ["C", 0.1667, 0.1667, 0.487], ["C", 0.3333, 0.5, 0.487], ["C", 0.5, 0.8333, 0.487], ["C", 0.5, 0.3333, 0.487], ["C", 0.6667, 0.6667, 0.487], ["C", 0.8333, 0.0, 0.487], ["C", 0.6667, 0.1667, 0.487], ["C", 0.8333, 0.5, 0.487], ["C", 0.0, 0.8333, 0.487], ["C", 0.0, 0.3333, 0.487], ["Si", 0.1667, 0.6667, 0.4447], ["Si", 0.3333, 0.0, 0.4447], ["Si", 0.1667, 0.1667, 0.4447], ["Si", 0.3333, 0.5, 0.4447], ["Si", 0.5, 0.8333, 0.4447], ["Si", 0.5, 0.3333, 0.4447], ["Si", 0.6667, 0.6667, 0.4447], ["Si", 0.8333, 0.0, 0.4447], ["Si", 0.6667, 0.1667, 0.4447], ["Si", 0.8333, 0.5, 0.4447], ["Si", 0.0, 0.8333, 0.4447], ["Si", 0.0, 0.3333, 0.4447], ["C", 1.0, 0.5, 0.4307], ["C", 0.1667, 0.8333, 0.4307], ["C", 0.0, 0.0, 0.4307], ["C", 0.1667, 0.3333, 0.4307], ["C", 0.3333, 0.6667, 0.4307], ["C", 0.3333, 0.1667, 0.4307], ["C", 0.5, 0.5, 0.4307], ["C", 0.6667, 0.8333, 0.4307], ["C", 0.5, 1.0, 0.4307], ["C", 0.6667, 0.3333, 0.4307], ["C", 0.8333, 0.6667, 0.4307], ["C", 0.8333, 0.1667, 0.4307], ["Si", 1.0, 0.5, 0.3883], ["Si", 0.1667, 0.8333, 0.3883], ["Si", 0.0, 0.0, 0.3883], ["Si", 0.1667, 0.3333, 0.3883], ["Si", 0.3333, 0.6667, 0.3883], ["Si", 0.3333, 0.1667, 0.3883], ["Si", 0.5, 0.5, 0.3883], ["Si", 0.6667, 0.8333, 0.3883], ["Si", 0.5, 1.0, 0.3883], ["Si", 0.6667, 0.3333, 0.3883], ["Si", 0.8333, 0.6667, 0.3883], ["Si", 0.8333, 0.1667, 0.3883], ["C", 0.1667, 0.6667, 0.3742], ["C", 0.3333, 0.0, 0.3742], ["C", 0.1667, 0.1667, 0.3742], ["C", 0.3333, 0.5, 0.3742], ["C", 0.5, 0.8333, 0.3742], ["C", 0.5, 0.3333, 0.3742], ["C", 0.6667, 0.6667, 0.3742], ["C", 0.8333, 0.0, 0.3742], ["C", 0.6667, 0.1667, 0.3742], ["C", 0.8333, 0.5, 0.3742], ["C", 0.0, 0.8333, 0.3742], ["C", 0.0, 0.3333, 0.3742], ["H", 0.1667, 0.6667, 0.3502], ["H", 0.3333, 0.0, 0.3502], ["H", 0.1667, 0.1667, 0.3502], ["H", 0.3333, 0.5, 0.3502], ["H", 0.5, 0.8333, 0.3502], ["H", 0.5, 0.3333, 0.3502], ["H", 0.6667, 0.6667, 0.3502], ["H", 0.8333, 0.0, 0.3502], ["H", 0.6667, 0.1667, 0.3502], ["H", 0.8333, 0.5, 0.3502], ["H", 0.0, 0.8333, 0.3502], ["H", 0.0, 0.3333, 0.3502], ["Si", 0.0003, 0.5032, 0.0006], ["Si", 0.1649, 0.8363, 0.9994], ["Si", 0.9991, 0.0038, 0.0008], ["Si", 0.1705, 0.3384, 0.0001], ["Si", 0.3357, 0.673, 0.9996], ["Si", 0.3331, 0.1638, 0.0005], ["Si", 0.4998, 0.496, 0.9998], ["Si", 0.6653, 0.8318, 0.998], ["Si", 0.5062, 0.0023, 0.9988], ["Si", 0.6655, 0.3348, 0.0004], ["Si", 0.8354, 0.6712, 0.0001], ["Si", 0.8394, 0.1738, 0.9994], ["C", 0.1665, 0.6698, 0.0134], ["C", 0.3353, 0.9987, 0.0135], ["C", 0.168, 0.1695, 0.0137], ["C", 0.3366, 0.5042, 0.0135], ["C", 0.503, 0.8357, 0.0139], ["C", 0.4989, 0.3315, 0.0146], ["C", 0.6666, 0.6663, 0.013], ["C", 0.8313, 0.0019, 0.0132], ["C", 0.6706, 0.1707, 0.0133], ["C", 0.8334, 0.5027, 0.0138], ["C", 0.0002, 0.8368, 0.0144], ["C", 0.0036, 0.3379, 0.0143], ["Si", 0.1667, 0.6674, 0.0561], ["Si", 0.3337, 0.9992, 0.056], ["Si", 0.1669, 0.1673, 0.0562], ["Si", 0.3341, 0.5009, 0.056], ["Si", 0.5008, 0.8338, 0.056], ["Si", 0.4997, 0.3328, 0.0566], ["Si", 0.6664, 0.6666, 0.0559], ["Si", 0.8321, 0.0, 0.0559], ["Si", 0.6673, 0.1671, 0.056], ["Si", 0.8331, 0.5004, 0.0563], ["Si", 0.0, 0.8338, 0.0565], ["Si", 0.0005, 0.334, 0.0564], ["C", 0.1667, 0.5, 0.0704], ["C", 0.3333, 0.8333, 0.0704], ["C", 0.1667, 1.0, 0.0704], ["C", 0.3333, 0.3333, 0.0704], ["C", 0.5, 0.6667, 0.0704], ["C", 0.5, 0.1667, 0.0704], ["C", 0.6667, 0.5, 0.0704], ["C", 0.8333, 0.8333, 0.0704], ["C", 0.6667, 1.0, 0.0704], ["C", 0.8333, 0.3333, 0.0704], ["C", 0.0, 0.6667, 0.0704], ["C", 0.0, 0.1667, 0.0704], ["Si", 0.1667, 0.5, 0.1128], ["Si", 0.3333, 0.8333, 0.1128], ["Si", 0.1667, 1.0, 0.1128], ["Si", 0.3333, 0.3333, 0.1128], ["Si", 0.5, 0.6667, 0.1128], ["Si", 0.5, 0.1667, 0.1128], ["Si", 0.6667, 0.5, 0.1128], ["Si", 0.8333, 0.8333, 0.1128], ["Si", 0.6667, 1.0, 0.1128], ["Si", 0.8333, 0.3333, 0.1128], ["Si", 0.0, 0.6667, 0.1128], ["Si", 0.0, 0.1667, 0.1128], ["C", 0.1667, 0.6667, 0.1269], ["C", 0.3333, 0.0, 0.1269], ["C", 0.1667, 0.1667, 0.1269], ["C", 0.3333, 0.5, 0.1269], ["C", 0.5, 0.8333, 0.1269], ["C", 0.5, 0.3333, 0.1269], ["C", 0.6667, 0.6667, 0.1269], ["C", 0.8333, 0.0, 0.1269], ["C", 0.6667, 0.1667, 0.1269], ["C", 0.8333, 0.5, 0.1269], ["C", 0.0, 0.8333, 0.1269], ["C", 0.0, 0.3333, 0.1269], ["Si", 0.1667, 0.6667, 0.1692], ["Si", 0.3333, 0.0, 0.1692], ["Si", 0.1667, 0.1667, 0.1692], ["Si", 0.3333, 0.5, 0.1692], ["Si", 0.5, 0.8333, 0.1692], ["Si", 0.5, 0.3333, 0.1692], ["Si", 0.6667, 0.6667, 0.1692], ["Si", 0.8333, 0.0, 0.1692], ["Si", 0.6667, 0.1667, 0.1692], ["Si", 0.8333, 0.5, 0.1692], ["Si", 0.0, 0.8333, 0.1692], ["Si", 0.0, 0.3333, 0.1692], ["C", 1.0, 0.5, 0.1832], ["C", 0.1667, 0.8333, 0.1832], ["C", 0.0, 0.0, 0.1832], ["C", 0.1667, 0.3333, 0.1832], ["C", 0.3333, 0.6667, 0.1832], ["C", 0.3333, 0.1667, 0.1832], ["C", 0.5, 0.5, 0.1832], ["C", 0.6667, 0.8333, 0.1832], ["C", 0.5, 1.0, 0.1832], ["C", 0.6667, 0.3333, 0.1832], ["C", 0.8333, 0.6667, 0.1832], ["C", 0.8333, 0.1667, 0.1832], ["Si", 1.0, 0.5, 0.2256], ["Si", 0.1667, 0.8333, 0.2256], ["Si", 0.0, 0.0, 0.2256], ["Si", 0.1667, 0.3333, 0.2256], ["Si", 0.3333, 0.6667, 0.2256], ["Si", 0.3333, 0.1667, 0.2256], ["Si", 0.5, 0.5, 0.2256], ["Si", 0.6667, 0.8333, 0.2256], ["Si", 0.5, 1.0, 0.2256], ["Si", 0.6667, 0.3333, 0.2256], ["Si", 0.8333, 0.6667, 0.2256], ["Si", 0.8333, 0.1667, 0.2256], ["C", 0.1667, 0.6667, 0.2397], ["C", 0.3333, 0.0, 0.2397], ["C", 0.1667, 0.1667, 0.2397], ["C", 0.3333, 0.5, 0.2397], ["C", 0.5, 0.8333, 0.2397], ["C", 0.5, 0.3333, 0.2397], ["C", 0.6667, 0.6667, 0.2397], ["C", 0.8333, 0.0, 0.2397], ["C", 0.6667, 0.1667, 0.2397], ["C", 0.8333, 0.5, 0.2397], ["C", 0.0, 0.8333, 0.2397], ["C", 0.0, 0.3333, 0.2397], ["H", 0.1667, 0.6667, 0.2637], ["H", 0.3333, 0.0, 0.2637], ["H", 0.1667, 0.1667, 0.2637], ["H", 0.3333, 0.5, 0.2637], ["H", 0.5, 0.8333, 0.2637], ["H", 0.5, 0.3333, 0.2637], ["H", 0.6667, 0.6667, 0.2637], ["H", 0.8333, 0.0, 0.2637], ["H", 0.6667, 0.1667, 0.2637], ["H", 0.8333, 0.5, 0.2637], ["H", 0.0, 0.8333, 0.2637], ["H", 0.0, 0.3333, 0.2637], ["O", 0.7636, 0.9533, 0.7718], ["O", 0.9332, 0.9753, 0.9043], ["O", 0.4209, 0.6434, 0.7606], ["Zr", 0.3224, 0.9682, 0.6832], ["O", 0.0598, 0.2778, 0.8936], ["O", 0.8265, 0.6703, 0.6508], ["O", 0.0836, 0.2626, 0.7144], ["O", 0.1512, 0.8412, 0.9623], ["O", 0.6646, 0.3322, 0.649], ["O", 0.6926, 0.0626, 0.8729], ["O", 0.7092, 0.1474, 0.7626], ["Zr", 0.0005, 0.6242, 0.7319], ["O", 0.0852, 0.5089, 0.7092], ["O", 0.2337, 0.8302, 0.7206], ["Zr", 0.5215, 0.8725, 0.8615], ["O", 0.5305, 0.0278, 0.8234], ["La", 0.4399, 0.5984, 0.8127], ["Zr", 0.011, 0.7091, 0.8636], ["O", 0.3396, 0.1429, 0.6511], ["O", 0.0206, 0.3059, 0.7708], ["O", 0.6356, 0.8392, 0.8271], ["O", 0.5312, 0.0874, 0.7085], ["La", 0.6666, 0.2711, 0.8726], ["O", 0.1903, 0.1727, 0.8426], ["Zr", 0.8637, 0.8438, 0.6829], ["Zr", 0.6791, 0.4826, 0.6764], ["O", 0.1587, 0.6099, 0.7597], ["O", 0.8577, 0.598, 0.8336], ["O", 0.1773, 0.4221, 0.8248], ["Zr", 0.0384, 0.3729, 0.935], ["O", 0.338, 0.6856, 0.9633], ["O", 0.3324, 0.8777, 0.8663], ["Zr", 0.6838, 0.4258, 0.8051], ["O", 0.863, 0.1945, 0.9625], ["O", 0.3362, 0.156, 0.9641], ["Zr", 0.188, 0.4753, 0.871], ["O", 0.3049, 0.9868, 0.7768], ["O", 0.3596, 0.5042, 0.7086], ["Zr", 0.8895, 0.1222, 0.7438], ["O", 0.8541, 0.4669, 0.7621], ["La", 0.4449, 0.6121, 0.9299], ["O", 0.5491, 0.3431, 0.8361], ["Zr", 0.734, 0.0903, 0.8072], ["O", 0.9396, 0.685, 0.9062], ["Zr", 0.8158, 0.5015, 0.9349], ["O", 0.319, 0.3043, 0.9054], ["Zr", 0.1319, 0.2286, 0.8037], ["O", 0.5114, 0.8352, 0.7031], ["O", 0.1839, 0.8398, 0.6516], ["Zr", 0.1467, 0.9523, 0.7479], ["O", 0.6453, 0.448, 0.9089], ["O", 0.8251, 0.165, 0.6513], ["La", 0.3441, 0.9035, 0.9269], ["O", 0.4946, 0.4764, 0.963], ["O", 0.533, 0.3535, 0.7073], ["Zr", 0.4648, 0.2894, 0.9325], ["O", 0.6659, 0.8375, 0.6523], ["O", 0.3411, 0.6608, 0.6499], ["O", 0.2375, 0.0664, 0.7087], ["O", 0.815, 0.4777, 0.7067], ["Zr", 0.6642, 0.0323, 0.684], ["La", 0.7449, 0.0162, 0.926], ["Zr", 0.9928, 0.3482, 0.6797], ["O", 0.5223, 0.006, 0.9625], ["O", 0.8158, 0.9806, 0.7057], ["O", 0.993, 0.0026, 0.9643], ["O", 0.987, 0.484, 0.6499], ["O", 0.5705, 0.3276, 0.7669], ["O", 0.007, 0.7623, 0.7681], ["La", 0.5489, 0.526, 0.7451], ["O", 0.7891, 0.3027, 0.8186], ["La", 0.028, 0.5166, 0.8031], ["O", 0.0545, 0.0607, 0.768], ["La", 0.4197, 0.855, 0.7536], ["O", 0.5013, 0.9959, 0.6514], ["O", 0.9947, 0.9895, 0.6519], ["Zr", 0.202, 0.4574, 0.7434], ["O", 0.4977, 0.4942, 0.6512], ["O", 0.1977, 0.5493, 0.9129], ["O", 0.9233, 0.1023, 0.8189], ["O", 0.8628, 0.3676, 0.9111], ["La", 0.2809, 0.2718, 0.6853], ["Zr", 0.9999, 0.8705, 0.9344], ["O", 0.3986, 0.6189, 0.8648], ["O", 0.0956, 0.8712, 0.8342], ["Zr", 0.3081, 0.9267, 0.8219], ["Zr", 0.6773, 0.2891, 0.7345], ["O", 0.0787, 0.5717, 0.8571], ["O", 0.1438, 0.3311, 0.651], ["O", 0.848, 0.6785, 0.9626], ["O", 0.171, 0.3513, 0.9633], ["O", 0.9887, 0.4998, 0.9632], ["O", 0.3114, 0.7544, 0.8091], ["O", 0.5211, 0.8365, 0.9067], ["O", 0.9728, 0.7997, 0.7123], ["Zr", 0.1417, 0.1357, 0.8864], ["Zr", 0.4813, 0.6662, 0.6792], ["O", 0.6579, 0.6038, 0.7928], ["O", 0.6613, 0.8217, 0.9611], ["O", 0.8149, 0.2206, 0.709], ["O", 0.173, 0.9755, 0.9058], ["O", 0.6651, 0.6599, 0.698], ["La", 0.8624, 0.8443, 0.8032], ["O", 0.662, 0.3463, 0.9633], ["O", 0.4949, 0.1474, 0.909], ["O", 0.2979, 0.3701, 0.7734]]}, "definitions": "The barrier for holes is the channel's valence edge less the insulator's, and that for electrons is the insulator's conduction edge less the channel's. By our own rule, the glass's valence edge passes over one filled level for every 20 anions, which in oxides usually puts it 0.2 to 0.7 eV under the highest, and with nitrogen can put it further. Its conduction edge passes over up to as many empty levels that are spread over fewer than ten atoms.", "run_times": ["r²SCAN and HSE06 on the channel's crystal (8 atoms): 8 s on 16 vCPUs (Intel Xeon).", "melt, quench and vibrations of the glass with PET-MAD, 6 runs (97 atoms): 1,274 to 2,112 s each on 4 vCPUs (AMD EPYC, Intel Xeon).", "r²SCAN relaxation of the glass in the DFT code, 6 runs (97 atoms): 145 to 419 s each on 16 vCPUs (AMD EPYC).", "levels of the glass in the DFT code, once with HSE06 and twice with dielectric-dependent PBE0, 6 runs (97 atoms): 240 to 477 s each on 16 vCPUs (AMD EPYC, Intel Xeon).", "melt and quench of the insulator on the channel with PET-MAD, 10 runs (274 atoms): 1,024 to 1,807 s each on 16 vCPUs (AMD EPYC).", "r²SCAN relaxation of the stack in the DFT code, 10 runs (370 atoms): 224 to 749 s each on 16 vCPUs (AMD EPYC, Intel Xeon)."]}